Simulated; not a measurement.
{"formula": "Rb3Tl2I5", "space_group": "C2/m", "property": "Bader charges", "method": {"name": "r²SCAN+rVV10, with Bader's analysis of the density", "program": "our DFT code", "known_error": "In our tests on over 100 crystals, our DFT code's and VASP's mean charges of an element differed by 0.01 e in the median, and by about 0.3 e at most, in perchlorates, where our DFT code's match a calculation with all the electrons."}, "notes": ["Sites are numbered by element in the order of the structure's list, and are given only where an element's atoms differ by 0.05 e or more.", "A Bader charge is not an oxidation state: in a salt it's usually smaller, and in an alloy it also counts how the atoms share the space.", "Our own script averages the atoms' charges, and gives any maximum of the density on a bond between two like atoms of a non-metal or metalloid to those atoms.", "The values leave out spin–orbit coupling.", "The remaining notes are on the crystal's structure and ground state.", "Without spin–orbit coupling, the gap in r²SCAN+rVV10 of a halide of Tl or Pb is typically about 10% too narrow.", "With spin–orbit coupling a gap in r²SCAN+rVV10 is usually too narrow, so it needn't be nearer the real one than the gap without."], "structure": {"cell": {"a": 16.777, "b": 5.072, "c": 12.377, "beta": 119.38}, "sites": [["Rb", "2a", 0, 0, 0], ["Rb", "4i", 0.2038, 0, 0.7958], ["Tl", "4i", 0.4021, 0, 0.5961], ["I", "2c", 0, 0, 0.5], ["I", "4i", 0.1962, 0, 0.3111], ["I", "4i", 0.402, 0, 0.1075]], "relaxed_in": "r²SCAN+rVV10", "starting_structure": "a calculated one from the Alexandria database"}, "values": {"mean_charges_e": {"Rb": 0.82, "Tl": 0.6, "I": -0.73}, "charges_of_unlike_sites_e": {"I1": -0.67, "I2": -0.71, "I3": -0.78}, "mean_basin_volumes_Å3": {"Rb": 30.3, "Tl": 34.9, "I": 58.8}}, "ground_state": {"method": "r²SCAN+rVV10", "program": "our DFT code", "energy_above_hull_meV_per_atom": 13, "magnetic_order": "none"}, "run_times": {"this_property": ["Our DFT code, r²SCAN+rVV10 single point with Bader charges (10 atoms, 108 k-points): 8 s on 16 vCPUs (AMD EPYC)."]}}